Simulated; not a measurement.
{"formula": "LaCoGa2", "space_group": "Cmmm", "property": "magnetic moments under pressure", "method": {"name": "r²SCAN, from cells of slightly less and more volume with the shape and atoms relaxed, at 0 K", "program": "dft", "known_error": "In our tests of r²SCAN on three strongly magnetic metals, the net moment's fall with pressure was within 12% of the measured one in two of them, but three times too small in YFe₂, and in 29 crystals whose d ln m/d ln V was 1 or more, another meta-GGA found no magnetic order in half, and typically differed by a factor of two in the rest."}, "notes": ["The remaining notes are on the crystal's structure and ground state.", "r²SCAN puts the magnetic metals Cr, Fe and Co too low in energy beside many of their compounds, so one that has been made can seem unstable, most of all where that element is among its competing phases.", "r²SCAN can give a metal moments that are too large, or that the real one lacks, and can choose the wrong order."], "caution": "The crystal's structure or ground state is in some doubt; see the notes after the results.", "structure": {"cell": {"a": 4.244, "b": 17.671, "c": 4.26}, "sites": [["La", "4i", 0, 0.3567, 0], ["Co", "4j", 0, 0.0696, 0.5], ["Ga", "2a", 0, 0, 0], ["Ga", "2c", 0.5, 0, 0.5], ["Ga", "4j", 0, 0.2074, 0.5]], "relaxed_in": "r²SCAN", "starting_structure": "a calculated one from the Alexandria database"}, "values": {"log_moment_slope_with_log_volume": 1.59, "hydrostatic_bulk_modulus_GPa": 83.9}, "ground_state": {"method": "r²SCAN", "program": "dft", "energy_above_hull_meV_per_atom": 101, "magnetic_order": "antiferromagnetic"}, "notes_on_the_results": {"notes": ["With 2% less and more volume (steps of 0.02 in ln V), and the shape and atoms relaxed, in the same magnetic order, the pressure changes by +1.75 and −1.61 GPa, which is a bulk modulus of 83.9 GPa. Each 1% of volume changes a by 0.34%, b by 0.26% and c by 0.39%.", "The integral of the spin density's size, which is 0.52 μB per atom, changes by −3.32% when squeezed and by +3.03% when stretched, so d ln m/d ln V is 1.59.", "The remaining notes are on the crystal's structure and ground state.", "In its magnetic order, a distortion strains the crystal by up to 0.4% and shifts atoms by up to 0.02 Å, which is averaged out in the structure that is given."]}, "run_times": {"this_property": ["r²SCAN relaxation in a fixed cell, 7 runs (16 atoms, 288 k-points, spin-polarised): from 63 s (3 steps) to 1.7 min (2 steps) on 16 vCPUs, summing to 9.4 min."]}}